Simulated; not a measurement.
{"formula": "Ta4AlC3", "space_group": "P6_3/mmc", "property": "the elastic constants, and the bulk, shear and Young's moduli, in a hybrid", "method": {"name": "small strains in a hybrid, starting from the crystal as relaxed in B3LYP", "program": "dft", "run_in": "B3LYP", "as_run": ["The DFT code strained the relaxed crystal in B3LYP. Its stresses are corrected for a coarse k-mesh by runs of r²SCAN. r²SCAN has next to no gap there, so that correction is rough. With unscreened exchange a metal's shear constants may be further off."], "in_general": "The crystal is strained slightly along each independent direction, in the hybrid that relaxed it and its own magnetic order. Each cell's atoms are relaxed on a coarse k-mesh, and r²SCAN's change of stress on a fine one corrects for that, except in a magnetic or correlated insulator, or where a strain nearly closes r²SCAN's gap. The moduli are Hill's means at 0 K. The DFT code relaxes the crystal and each strained cell's atoms, and gives the stresses. Our own scripts combine them and fit the constants.", "caveats": ["Two forms have this group. This is α, of the Ti₄AlN₃ type, and β is calculated apart."]}, "caution": "Some of these results are doubtful; see the notes after them.", "values": {"bulk_modulus_in_GPa": 237, "shear_modulus_in_GPa": 147, "Young's_modulus_in_GPa": 365}, "structure": {"cell": {"a": 3.153, "c": 24.219}, "sites": [["Ta", "4e", 0, 0, 0.1575], ["Ta", "4f", "1/3", "2/3", 0.0555], ["Al", "2c", "1/3", "2/3", 0.25], ["C", "2a", 0, 0, 0], ["C", "4f", "1/3", "2/3", 0.6081]], "relaxed_in": "B3LYP", "starting_structure": "a measured one from the Crystallography Open Database"}, "notes_on_the_results": {"notes": ["The DFT code strained the relaxed crystal in B3LYP. Its stresses are corrected for a coarse k-mesh by runs of r²SCAN. r²SCAN has next to no gap there, so that correction is rough. With unscreened exchange a metal's shear constants may be further off.", "Elastic constants in GPa (atoms relaxed under strains of about 2%, x along a and y in the plane of a and b): C₁₁ = 436, C₁₂ = 157, C₁₃ = 149, C₃₃ = 361, C₄₄ = 172.", "A polycrystal, by Hill's mean: bulk modulus 237 GPa, shear modulus 147 GPa, Young's modulus 365 GPa, Poisson's ratio 0.24.", "A strain moves atoms by up to 0.06 Å, so a constant may depend on the strain's size.", "With 162 k-points on the coarse mesh in place of 64, the bulk and shear moduli are 237 and 145 GPa, and single strains' stiffnesses move by up to 5%.", "Held at the hybrid's lattice and not its own, and with its atoms relaxed, r²SCAN gives a bulk modulus of 228 GPa and a shear modulus of 153 GPa."], "on_the_method": {"caveats": ["With 162 k-points on the coarse mesh in place of 64, the bulk and shear moduli are 237 and 145 GPa, and single strains' stiffnesses move by up to 5%."]}}, "run_times": {"this_calculation": ["r²SCAN relaxation in a fixed cell for the elastic constants, 5 runs (16 atoms, 972 k-points): from 19 s (5 steps) to 2.6 min (6 steps) on 16 vCPUs, summing to 5.4 min.", "B3LYP relaxation in a fixed cell for the elastic constants, 4 runs (16 atoms, 64 k-points): from 2.1 min (6 steps) to 4.4 min (5 steps) on 16 vCPUs (AMD EPYC), summing to 14 min.", "r²SCAN single point for the elastic constants, 8 runs (16 atoms): from 5 s (64 k-points) to 15 s (162 k-points) on 4 vCPUs, summing to 73 s.", "r²SCAN single point for the elastic constants, 4 runs (16 atoms, 972 k-points): 4 to 17 s each on 16 vCPUs (AMD EPYC), summing to 42 s.", "B3LYP single point for the elastic constants, 4 runs (16 atoms, 162 k-points): 86 s to 4.5 min each on 16 vCPUs (AMD EPYC), summing to 10 min.", "Together these used 8.0 vCPU-hours."]}}